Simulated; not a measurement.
{"formula": "Ti5N2", "space_group": "C2/c", "property": "Bader charges", "method": {"name": "r²SCAN, with Bader's analysis of the density", "program": "our DFT code", "known_error": "In our tests on over 100 crystals, our DFT code's and VASP's mean charges of an element differed by 0.01 e in the median, and by about 0.3 e at most, in perchlorates, where our DFT code's match a calculation with all the electrons."}, "notes": ["Sites are numbered by element in the order of the structure's list, and are given only where an element's atoms differ by 0.05 e or more.", "A Bader charge is not an oxidation state: in a salt it's usually smaller, and in an alloy it also counts how the atoms share the space.", "Our own script averages the atoms' charges, and gives any maximum of the density on a bond between two like atoms of a non-metal or metalloid to those atoms.", "Electrons between the atoms, as in an electride, count as an atom's unless the density has a maximum there."], "structure": {"cell": {"a": 13.258, "b": 4.987, "c": 5.729, "beta": 104.01}, "sites": [["Ti", "4e", 0, 0.0706, 0.25], ["Ti", "8f", 0.1016, 0.4411, 0.9805], ["Ti", "8f", 0.2062, 0.0654, 0.6342], ["N", "8f", 0.1488, 0.2423, 0.3029]], "relaxed_in": "r²SCAN", "starting_structure": "a calculated one from the Alexandria database"}, "values": {"mean_charges_e": {"Ti": 0.81, "N": -2.02}, "charges_of_unlike_sites_e": {"Ti1": 0.63, "Ti2": 0.67, "Ti3": 1.04}, "mean_basin_volumes_Å3": {"Ti": 13.7, "N": 11.7}}, "ground_state": {"method": "r²SCAN", "program": "our DFT code", "energy_above_hull_meV_per_atom": 30, "magnetic_order": "none"}, "run_times": {"this_property": ["Our DFT code, r²SCAN single point with Bader charges (14 atoms, 540 k-points): 24 s on 16 vCPUs (AMD EPYC)."]}}